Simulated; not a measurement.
{"formula": "ScGa3N4", "space_group": "Cm", "property": "quasiparticle band gap", "method": {"name": "G₀W₀ from r²SCAN, without phonons or spin–orbit coupling, but for the values that name the coupling", "program": "dft", "known_error": "In our tests on 44 semiconductors without heavy atoms, none an oxide, G₀W₀ from r²SCAN missed the measured band gap by 0.15 eV on average, and was more often too wide."}, "notes": ["For the gap with spin–orbit coupling, each band edge is moved as the coupling moves it in r²SCAN.", "Excitons absorb light below this gap: by some tens of meV in a covalent semiconductor, by up to several tenths of an eV in an oxide, and by 1 to 4 eV where molecular ions or separate groups, such as NO₂⁻ or VO₄³⁻, hold them.", "The DFT code gives the quasiparticle levels, and our own scripts extrapolate them in plane waves and k-points and interpolate them onto a denser mesh of k-points.", "Coordinates of k are in the reciprocal axes of the conventional cell."], "structure": {"cell": {"a": 11.922, "b": 3.263, "c": 5.664, "beta": 118.33}, "sites": [["Sc", "2a", 0, 0, 0], ["Ga", "2a", 0.2433, 0, 0.9038], ["Ga", "2a", 0.4974, 0, 0.4916], ["Ga", "2a", 0.7493, 0, 0.4161], ["N", "2a", 0.057, 0, 0.7067], ["N", "2a", 0.3067, 0, 0.3015], ["N", "2a", 0.5645, 0, 0.242], ["N", "2a", 0.8014, 0, 0.8011]], "relaxed_in": "r²SCAN", "starting_structure": "an ordered model of a disordered alloy, made by putting other elements into a structure from the Materials Project or the Crystallography Open Database and relaxing it with the learned potential PET-OMat"}, "values": {"band_gap_eV": 3.5, "gap_type": "indirect", "valence_top_at": "zone-boundary point k = (0, 0, 0.5)", "conduction_bottom_at": "Γ", "least_direct_gap_eV": 3.61, "least_direct_gap_at": "Γ", "numerical_error_eV": 0.06, "quasiparticle_weight_at_valence_top": 0.77, "quasiparticle_weight_at_conduction_bottom": 0.82, "gap_between_the_same_states_in_r²SCAN_eV": 2.58, "gap_between_the_same_states_with_bare_exchange_eV": 10.0, "band_gap_with_spin_orbit_eV": 3.5, "least_direct_gap_with_spin_orbit_eV": 3.61}, "ground_state": {"method": "r²SCAN", "program": "dft", "energy_above_hull_meV_per_atom": 135, "band_gap_eV": 2.58, "magnetic_order": "none"}, "notes_on_the_results": {"notes": ["On 80 k-points, with the screening and the empty bands cut off at 100 eV, G₀W₀'s gap is an unconverged 3.34 eV. Extrapolating the mesh, from 48 and 80 points, changes that by +0.01 eV. Extrapolating the basis, by runs with harder PAW files and cutoffs of up to 260 eV on a coarser mesh, and by a remainder that is fitted to higher cutoffs in small cells, changes it by +0.15 eV. The numerical error is about ±0.06 eV, mostly from the basis.", "Spin–orbit coupling changes r²SCAN's gap by under 0.02 eV."]}, "run_times": {"this_property": ["G₀W₀@r²SCAN quasiparticle energies with their ground state, 5 runs (8 atoms): from 7 s (6 k-points, 255 bands, 100 eV screening cutoff) to 54 s (6 k-points, 970 bands, 260 eV screening cutoff) on 4 vCPUs (Intel Xeon), summing to 2.3 min.", "G₀W₀@r²SCAN quasiparticle energies with their ground state (8 atoms, 80 k-points, 255 bands, 100 eV screening cutoff): 22 s on 16 vCPUs (AMD EPYC).", "r²SCAN single point with band energies (8 atoms, 96 k-points, bands at 33 k-points): 9 s on 4 vCPUs (Intel Xeon).", "r²SCAN+SOC single point with band energies (8 atoms, 96 k-points, with a search for the band edges over many further k-points): 9 s on 16 vCPUs (AMD EPYC).", "Together these used 18 vCPU-minutes."]}}